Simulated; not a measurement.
{"formula": "LiBaHoTe3", "space_group": "Cmcm", "property": "effective masses", "method": {"name": "r²SCAN+rVV10 without spin–orbit coupling or phonons, as the bare bands' conductivity masses, averaged over each edge's carriers at 300 K", "program": "Our DFT code and BoltzTraP2 26.3.1", "known_error": "We have no test with 4f electrons in the core, and in our tests against HSE06 with spin–orbit coupling, r²SCAN's mean masses were 8% off for the electrons of 12 semiconductors and 13% off for the holes of nine, which were mostly too light."}, "notes": ["A carrier's mass is the harmonic mean over directions.", "The distance to the next band is the least at one k-point, among the states within 0.1 eV of the edge.", "Spin–orbit coupling on its heavy atoms can change the masses markedly.", "Real 4f levels, which are left out, can lie within the gap, and then take the place of a band edge.", "Coordinates of k are in the reciprocal axes of the conventional cell.", "The remaining notes are on the crystal's structure and ground state.", "Ho is calculated as trivalent, with its 4f electrons held in the core, so their moment and levels are left out. Its PAW file is pslibrary's, regenerated with an added f projector that was set by agreement with VASP.", "Without spin–orbit coupling, a narrow gap in r²SCAN+rVV10 of a compound of Sb, Te, Hg or Tl can be too wide as well as too narrow.", "With spin–orbit coupling a gap in r²SCAN+rVV10 is usually too narrow, so it needn't be nearer the real one than the gap without.", "The ground state's values with spin–orbit coupling are our DFT code's without it, plus the changes that VASP finds in r²SCAN, since our DFT code can't add it with our PAW files that hold 4f electrons in the core."], "caution": "The crystal's structure or ground state is in some doubt; see the notes after the results.", "values": {"electron_mass_mₑ": 0.43, "electron_masses_by_direction_mₑ": {"along a": 0.26, "along b": 0.55, "along c": 0.74}, "electron_density_of_states_mass_mₑ": 0.46, "effective_density_of_conduction_states_at_300_K_per_cm3": 7.9e+18, "conduction_bottom_at": "zone-boundary point k = (0, 1, 0)", "distance_to_the_next_conduction_band_eV": 0.49, "hole_mass_mₑ": 0.52, "hole_masses_by_direction_mₑ": {"along c": 0.28, "along a": 0.81, "along b": 1.0}, "hole_density_of_states_mass_mₑ": 0.64, "effective_density_of_valence_states_at_300_K_per_cm3": 1.3e+19, "valence_top_at": "Γ", "distance_to_the_next_valence_band_eV": 0.01}, "structure": {"cell": {"a": 4.506, "b": 14.829, "c": 11.366}, "sites": [["Li", "4c", 0, 0.4711, 0.25], ["Ba", "4c", 0, 0.7501, 0.25], ["Ho", "4a", 0, 0, 0], ["Te", "4c", 0, 0.0728, 0.25], ["Te", "8f", 0, 0.3637, 0.0554]], "relaxed_in": "r²SCAN+rVV10", "starting_structure": "a calculated one from the Alexandria database"}, "ground_state": {"method": "r²SCAN+rVV10", "program": "our DFT code", "energy_above_hull_meV_per_atom": 0, "magnetic_order_without_4f_moments": "none"}, "notes_on_the_results": {"notes": ["The remaining notes are on the crystal's structure and ground state.", "The ground state's band edges weren't searched for again with spin–orbit coupling, so its gap with that may be too wide."]}, "run_times": {"this_property": ["Our DFT code, r²SCAN+rVV10 single point with band energies, 6 runs (12 atoms, 24 k-points): from 12 s to 35 s (both of those: bands at 320 k-points) on 16 vCPUs, summing to 2.3 min.", "BoltzTraP2, band interpolation and Boltzmann transport (12 atoms, 6 bands, 606 irreducible k-points): 10 s on 4 vCPUs (Intel Xeon).", "Together these used 38 vCPU-minutes."]}}